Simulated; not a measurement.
{"formula": "Ra2PbSe3", "space_group": "Immm", "property": "effective masses", "method": {"name": "r²SCAN+rVV10 without spin–orbit coupling or phonons, as the bare bands' conductivity masses, averaged over each edge's carriers at 300 K", "program": "The DFT code and BoltzTraP2 26.3.1", "known_error": "Without spin–orbit coupling, masses in compounds of Tl, Pb, Bi, Po or At can be far off, and in our tests on two lead chalcogenides were about four times the measured ones or more."}, "notes": ["A carrier's mass is the harmonic mean over directions.", "The distance to the next band is the least at one k-point, among the states within 0.1 eV of the edge.", "Spin–orbit coupling on its heavy atoms can change the masses markedly.", "Values are capped at 50 mₑ. A heavier mass is only rough, and the interpolation's noise can make it far too light.", "Coordinates of k are in the reciprocal axes of the conventional cell.", "The remaining notes are on the crystal's structure and ground state.", "Nearly all the compounds of Ra from which the hull is built are copies of like elements' compounds, so a missing competing phase is likelier than usual.", "The gap in r²SCAN+rVV10 is typically 20 to 30% too narrow, by our tests.", "With spin–orbit coupling a gap in r²SCAN+rVV10 is usually too narrow, so it needn't be nearer the real one than the gap without."], "structure": {"cell": {"a": 4.65, "b": 6.613, "c": 13.978}, "sites": [["Ra", "4i", 0, 0, 0.3328], ["Pb", "2a", 0, 0, 0], ["Se", "2d", 0.5, 0, 0.5], ["Se", "4j", 0.5, 0, 0.154]], "relaxed_in": "r²SCAN+rVV10", "starting_structure": "a guess, made by putting other elements into another crystal's structure, with its cell estimated from like compounds, by learned potentials and a fit to DFT's volumes"}, "values": {"electron_mass_mₑ": 0.27, "electron_masses_by_direction_mₑ": {"along b": 0.095, "along a": 1.6, "along c": "over 50"}, "electron_density_of_states_mass_mₑ": 1.6, "effective_density_of_conduction_states_at_300_K_per_cm3": 4.9e+19, "conduction_bottom_at": "zone-boundary point k = (0.5, 0.5, 0)", "distance_to_the_next_conduction_band_eV": 1.52, "hole_mass_mₑ": 1.1, "hole_masses_by_direction_mₑ": {"along b": 0.6, "along c": 1.6, "along a": 1.9}, "hole_density_of_states_mass_mₑ": 4.8, "effective_density_of_valence_states_at_300_K_per_cm3": 2.7e+20, "valence_top_at": "zone-boundary point k = (0.5, 0.5, 0)", "distance_to_the_next_valence_band_eV": 0.1}, "ground_state": {"method": "r²SCAN+rVV10", "program": "dft", "energy_above_hull_meV_per_atom": 35, "magnetic_order": "none"}, "notes_on_the_results": {"notes": ["Electrons, whose edge lies at the zone-boundary point k = (0.5, 0.5, 0): 0.095 mₑ along b, 1.62 along a and 130 along c, with a harmonic mean of 0.27. Their density-of-states mass, with all bands and valleys, is 1.56 mₑ. At the edge's own wavevector, the next band lies 1.73 eV higher. Among the states within 0.1 eV of the edge, that vertical distance falls to about 1.52 eV."]}, "run_times": {"this_property": ["r²SCAN+rVV10 single point with band energies (6 atoms, 48 k-points, bands at 50 k-points): 41 s on 4 vCPUs (Intel Xeon).", "r²SCAN+rVV10 single point with band energies, 5 runs (6 atoms, 48 k-points): from 21 s (bands at 265 k-points) to 38 s (bands at 320 k-points) on 16 vCPUs (Intel Xeon), summing to 2.3 min.", "BoltzTraP2, band interpolation and Boltzmann transport (6 atoms, 6 bands, 790 irreducible k-points): 26 s on 4 vCPUs (AMD EPYC).", "Together these used 41 vCPU-minutes."]}}